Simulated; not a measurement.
{"formula": "Ca(N3)2", "space_group": "Fddd", "property": "refractive index and optical absorption", "method": {"name": "r²SCAN by independent particles, moved to HSE06's gap, without excitons, local fields, phonons or spin–orbit coupling", "program": "dft", "known_error": "In our tests on 54 crystals with direct gaps over 1.2 eV, it missed the refractive index measured below the gap by 3% on average, while Abbe numbers were about a quarter too high, and absorption near the edge was often only half the measured."}, "notes": ["Local fields, which are strong in a molecule or a molecular ion, would lower the index most along its bonds, and can halve the birefringence.", "The remaining notes are on the crystal's structure and ground state.", "r²SCAN makes azides too stable beside N₂. So an azide can seem stable though the real one would release energy by giving off N₂.", "The gap in r²SCAN is typically 20 to 30% too narrow, by our tests."], "caution": "The crystal's structure or ground state is in some doubt; see the notes after the results.", "structure": {"origin_choice": 2, "cell": {"a": 5.91, "b": 11.049, "c": 11.279}, "sites": [["Ca", "8a", 0.125, 0.125, 0.125], ["N", "16g", 0.125, 0.125, 0.4995], ["N", "32h", 0.0262, 0.3067, 0.9985]], "relaxed_in": "r²SCAN", "starting_structure": "a calculated one from the Materials Project"}, "values": {"refractive_index_at_long_wavelengths": 1.93, "electronic_permittivity": 3.71, "refractive_index_at_589_nm": 1.98, "refractive_index_at_589_nm_by_polarisation": {"along a": 2.28, "along b": 2.05, "along c": 1.54}, "birefringence_at_long_wavelengths": 0.673, "birefringence_at_589_nm": 0.74, "abbe_number": 24, "onset_of_direct_absorption_at_1_per_μm_eV": 5.31, "onset_above_band_gap_eV": 0.54, "onset_of_direct_absorption_at_10_per_μm_eV": 5.41, "direct_absorption_at_589_nm_per_μm": 0, "efficiency_of_an_ideal_solar_cell_0.5_μm_thick_by_direct_absorption_percent": 0.0}, "ground_state": {"method": "r²SCAN", "program": "dft", "energy_above_hull_meV_per_atom": 86, "magnetic_order": "none"}, "notes_on_the_results": {"notes": ["Every transition is moved up by 0.86 eV, which makes the least direct gap 4.76 eV, as in HSE06. That is also its band gap.", "The transition across r²SCAN's least direct gap, at Γ, is forbidden or nearly so: its Kane energy 2|p|²/m is under 0.01 eV. The first transition at that point whose mean Kane energy is 1 eV or more lies 0.58 eV higher.", "Direct absorption that is under 1 per μm, but can still matter in a thick piece, begins at the least direct gap of 4.76 eV.", "Some polarisation reaches 1 per μm at 5.22 eV, and at 5.36 eV all of them do, a spread of 0.14 eV. By axis, it is first reached at 5.31 eV along a, 5.22 eV along b and 5.36 eV along c.", "Up to 12 eV, the mean ε₂, smoothed, has peaks of 16 at 6.7 eV and 1.2 at 8.9 eV.", "The onsets share the error of HSE06's gap. In our tests on crystals other than halides to which it gave 4 to 6 eV, HSE06 missed 14 measured band gaps by 0.4 eV on average, nearly always too narrow, and 28 edges of absorption by as much, either way.", "The remaining notes are on the crystal's structure and ground state.", "Learned potentials relaxed some other structures of this formula and put them higher, and DFT didn't calculate them, so one may still be lower."]}, "run_times": {"this_property": ["HSE06 single point with band energies (14 atoms, 45 k-points, bands at 4 k-points): 42 s on 16 vCPUs (AMD EPYC).", "r²SCAN single point with independent-particle optics, 2 runs (14 atoms, 96 k-points): 14 s (1 k-point for the optics, 35 empty bands) and 3.9 min (51 empty bands) on 4 vCPUs (AMD EPYC).", "Together these used 28 vCPU-minutes."]}}